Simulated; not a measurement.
{"formula": "Ho2CoGe2", "space_group": "C2/m", "property": "relaxed structure and formation energy", "method": {"name": "r²SCAN", "program": "our DFT code", "known_error": "On magnetic metals in our tests, it missed measured formation enthalpies by 0.08 eV per atom and volumes by 2% on average. Its competing phases and elements may have used one too. Put on one zero, their energies agreed within 0.13 meV per atom in nine of ten, but about one magnetic run in fifty ended in another state."}, "notes": ["A learned potential took the relaxation's first steps, and DFT finished it. No distortion of lower symmetry was looked for, except any that an order of spins or orbitals brings, so the crystal may be unstable against one.", "The hull is built from a list of measured and predicted phases of these elements, in the same method. Most of those were relaxed by a learned potential and then loosely by DFT, which in a few left the potential's cell as it was.", "The states at the Fermi level are averaged over about 0.1 eV.", "A label such as Ho1 counts that element's sites, in the structure's order.", "The formation energy is relative to hcp Ho (taken without spin, though weak 5d moments would lower it by about 20 meV per atom), ferromagnetic fcc Co (lower in r²SCAN than its usual form) and diamond Ge.", "Our list of phases has no other structure of this formula, so none was compared.", "Ho is calculated as trivalent, with its 4f electrons held in the core, so their moment and levels are left out. Its PAW file is pslibrary's, regenerated with an added f projector that was set by agreement with VASP.", "Holding 4f in the core leaves false steps in formation energy from one lanthanide to the next. The energy above the hull mostly cancels these steps. r²SCAN puts the magnetic metals Cr, Fe and Co too low in energy beside many of their compounds, so one that has been made can seem unstable, most of all where that element is among its competing phases. In our tests, the formation energies of CoSb, Co₂P, Zr₂Co, HfCo₂, FeGe, FeSi and Cr₃Si lay about 0.1 to 0.2 eV per atom above measured ones, but those of Pt's alloys with Cr or Fe (CrPt₃, FePt, FePt₃ and Fe₃Pt) lay about as far below. A frozen 4f shell overstates the lanthanides' contraction. In our r²SCAN tests against measured cells, insulators' volumes were typically 2% too large with Pr or Nd and 1 to 2% too small with Dy to Tm, against 0.5% too large with Y, La or Lu.", "r²SCAN can give a metal moments that are too large, or that the real one lacks, and can choose the wrong order."], "caution": "Some of these results are doubtful; see the notes after them.", "values": {"formation_energy_eV_per_atom": -0.787, "energy_above_hull_meV_per_atom": 7, "band_gap_eV": 0.0, "states_at_fermi_level_per_eV_per_atom": 0.57, "unenhanced_sommerfeld_coefficient_mJ_per_K2_per_mol_of_atoms": 1.34, "density_g_per_cm3": 9.17, "volume_Å3_per_atom": 19.34, "magnetic_order_without_4f_moments": "antiferromagnetic", "kind_of_order_is_decided_in_this_method": false, "net_moment_without_4f_moments_μB_per_formula_unit": 0.0, "dimensions_of_bonding": 3, "is_polar": false, "nearest_neighbours_Å": {"Co–Ge": 2.37, "Ho–Ge": 2.88}, "neighbours": {"Ho1": "7 Ge at 2.90 to 3.19 Å, 4 Co (1 at 2.96, 2 at 3.01 and 1 at 3.08 Å) and 4 Ho (1 at 3.44, 1 at 3.57 and 2 at 3.67 Å)", "Ho2": "6 Ge at 2.88 to 3.04 Å, 2 Co at 3.24 Å and 6 Ho at 3.38 to 3.70 Å", "Co": "4 Ge (2 at 2.37, 1 at 2.49 and 1 at 2.53 Å), 6 Ho at 2.96 to 3.24 Å and 2 Co at 3.24 Å", "Ge1": "3 Co (2 at 2.37 and 1 at 2.49 Å), 1 Ge at 2.79 Å and 6 Ho at 2.88 to 3.19 Å", "Ge2": "1 Co at 2.53 Å, 1 Ge at 2.69 Å and 7 Ho at 2.90 to 3.04 Å"}, "lowest_mixture_of_other_formulas": [{"formula": "Ho3Co2Ge3", "space_group": "Cmcm", "share_of_atoms": 0.533, "formation_energy_eV_per_atom": -0.747, "structure_is_by_analogy": true}, {"formula": "Ho3CoGe3", "space_group": "C2/m", "share_of_atoms": 0.467, "formation_energy_eV_per_atom": -0.846, "structure_is_from": "Alexandria"}], "energy_above_that_mixture_meV_per_atom": 7}, "structure": {"cell": {"a": 10.379, "b": 4.201, "c": 10.105, "beta": 118.6}, "sites": [["Ho", "4i", 0.0059, 0, 0.3329], ["Ho", "4i", 0.1849, 0, 0.1067], ["Co", "4i", 0.2726, 0, 0.6313], ["Ge", "4i", 0.3472, 0, 0.4306], ["Ge", "4i", 0.4867, 0, 0.1262]], "relaxed_in": "r²SCAN", "before_relaxation": {"source": "a calculated one from the Materials Project", "space_group": "C2/m", "cell": {"a": 10.337, "b": 4.151, "c": 10.098, "beta": 117.39}, "sites": [["Ho", "4i", 0.0076, 0, 0.3341], ["Ho", "4i", 0.1896, 0, 0.1167], ["Co", "4i", 0.2736, 0, 0.658], ["Ge", "4i", 0.341, 0, 0.4392], ["Ge", "4i", 0.4862, 0, 0.1217]]}}, "notes_on_the_results": {"notes": ["The magnetic order is undecided, since the lowest states are too close to rank with confidence."]}, "run_times": {"relaxation_and_ground_state": ["The learned potential PET-OMat, first guess at the structure, which DFT may not use (10 atoms): 9 s on 4 vCPUs (AMD EPYC).", "Our DFT code, r²SCAN single point, 2 runs (10 atoms): 14 s (196 k-points, light settings) and 27 s (64 k-points, spin-polarised) on 4 vCPUs (AMD EPYC).", "Our DFT code, r²SCAN single point, 18 runs (spin-polarised): from 9 s (10 atoms, 196 k-points, light settings) to 2.0 min (40 atoms, 72 k-points, light settings) on 16 vCPUs (AMD EPYC), summing to 12 min.", "Our DFT code, r²SCAN relaxation, 2 runs (spin-polarised): 44 s (10 atoms, 240 k-points, 8 steps) and 54 s (20 atoms, 108 k-points, 6 steps) on 16 vCPUs (AMD EPYC).", "Our DFT code, r²SCAN single point (20 atoms, 100 k-points, spin-polarised, light settings): 32 s on 16 vCPUs (AMD EPYC).", "Our DFT code, r²SCAN single point with band energies (20 atoms, 256 k-points, bands at 168 k-points, spin-polarised): 2.0 min on 16 vCPUs (AMD EPYC).", "Together these used 4.4 vCPU-hours."]}}